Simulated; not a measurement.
{"formula": "Ti3Cu4In2", "space_group": "P-3m1", "property": "relaxed structure and formation energy", "method": {"name": "r²SCAN", "program": "dft", "known_error": "On alloys and other crystals with few anions or none in our tests, it missed measured formation enthalpies by 0.05 eV per atom and volumes by 1.5% on average. Its competing phases and elements may have used one too. Put on one zero, their energies agreed within 0.13 meV per atom in nine of ten, but about one magnetic run in fifty ended in another state."}, "notes": ["A learned potential took the relaxation's first steps, and DFT finished it. No distortion of lower symmetry was looked for, except any that an order of spins or orbitals brings, so the crystal may be unstable against one.", "The hull is built from a list of measured and predicted phases of these elements, in the same method. Most of those were relaxed by a learned potential and then loosely by DFT, which in a few left the potential's cell as it was.", "In our tests the cohesive energies of 22 transition metals missed by 0.4 eV per atom on average, and a compound carries its elements' errors in proportion.", "The states at the Fermi level are averaged over about 0.1 eV.", "A label such as Ti1 counts that element's sites, in the structure's order.", "The formation energy is relative to ω-Ti (lower in r²SCAN than its usual form), fcc Cu and tetragonal In.", "Our list of phases has no other structure of this formula, so none was compared.", "r²SCAN can give a metal moments that are too large, or that the real one lacks, and can choose the wrong order."], "structure": {"cell": {"a": 4.385, "c": 8.247}, "sites": [["Ti", "1a", 0, 0, 0], ["Ti", "2d", "1/3", "2/3", 0.4245], ["Cu", "2c", 0, 0, 0.349], ["Cu", "2d", "1/3", "2/3", 0.0972], ["In", "2d", "1/3", "2/3", 0.7765]], "relaxed_in": "r²SCAN", "before_relaxation": {"source": "a calculated one from the Alexandria database", "space_group": "P-3m1", "cell": {"a": 4.42, "c": 8.316}, "sites": [["Ti", "1a", 0, 0, 0], ["Ti", "2d", "1/3", "2/3", 0.4232], ["Cu", "2c", 0, 0, 0.3503], ["Cu", "2d", "1/3", "2/3", 0.0958], ["In", "2d", "1/3", "2/3", 0.7744]]}}, "values": {"formation_energy_eV_per_atom": -0.164, "energy_above_hull_meV_per_atom": 31, "cohesive_energy_eV_per_atom": 3.99, "band_gap_eV": 0.0, "states_at_fermi_level_per_eV_per_atom": 0.37, "unenhanced_sommerfeld_coefficient_mJ_per_K2_per_mol_of_atoms": 0.87, "density_g_per_cm3": 7.59, "volume_Å3_per_atom": 15.26, "magnetic_order": "ferromagnetic", "kind_of_order_is_decided_in_this_method": true, "net_moment_μB_per_formula_unit": 1.8, "dimensions_of_bonding": 3, "is_polar": false, "nearest_neighbours_Å": {"Cu–Cu": 2.49, "Ti–Cu": 2.61, "Cu–In": 2.64}, "neighbours": {"Ti1": "8 Cu (6 at 2.66 and 2 at 2.88 Å) and 6 In at 3.13 Å", "Ti2": "7 Cu (3 at 2.61, 1 at 2.70 and 3 at 3.15 Å), 3 Ti at 2.82 Å and 4 In (1 at 2.90 and 3 at 3.03 Å)", "Cu1": "1 Cu at 2.49 Å, 7 Ti (3 at 2.61, 1 at 2.88 and 3 at 3.15 Å) and 3 In at 2.73 Å", "Cu2": "4 In (1 at 2.64 and 3 at 2.74 Å), 4 Ti (3 at 2.66 and 1 at 2.70 Å) and 3 Cu at 3.00 Å", "In": "7 Cu (1 at 2.64, 3 at 2.73 and 3 at 2.74 Å) and 7 Ti (1 at 2.90, 3 at 3.03 and 3 at 3.13 Å)"}, "lowest_mixture_of_other_formulas": [{"formula": "Ti2Cu2In", "space_group": "P4_2/mnm", "share_of_atoms": 0.764, "formation_energy_eV_per_atom": -0.223, "structure_is_by_analogy": true}, {"formula": "Cu", "share_of_atoms": 0.139}, {"formula": "Ti2In5", "space_group": "P4/mbm", "share_of_atoms": 0.097, "formation_energy_eV_per_atom": -0.251, "structure_is_from": "the Materials Project"}], "energy_above_that_mixture_meV_per_atom": 31}, "notes_on_the_results": {"notes": ["The relaxed crystal is itself among the listed phases, one from Alexandria."]}, "run_times": {"relaxation_and_ground_state": ["The learned potential PET-MAD, first guess at the structure, which DFT may not use (9 atoms): 15 s on 4 vCPUs (AMD EPYC).", "r²SCAN single point, 2 runs (9 atoms, spin-polarised): 21 s (81 k-points) and 2.4 min (288 k-points, light settings) on 4 vCPUs (AMD EPYC).", "r²SCAN single point, 5 runs (18 atoms, 144 k-points, spin-polarised, light settings): 31 to 48 s each on 16 vCPUs (AMD EPYC), summing to 3.5 min.", "r²SCAN relaxation, 3 runs (spin-polarised, 5 steps): from 15 s (9 atoms, 375 k-points) to 1.9 min (36 atoms, 80 k-points) on 16 vCPUs (AMD EPYC), summing to 2.7 min.", "r²SCAN single point, 4 runs (9 atoms, light settings): from 10 s (288 k-points) to 19 s (8×8×8 k-mesh, spin-polarised) on 4 vCPUs (AMD EPYC), summing to 62 s.", "r²SCAN single point, 8 runs (spin-polarised): from 17 s (18 atoms, 144 k-points, light settings) to 3.1 min (36 atoms, 288 k-points) on 16 vCPUs (AMD EPYC), summing to 7.0 min.", "r²SCAN single point with band energies (9 atoms, 1,152 k-points, bands at 208 k-points, spin-polarised): 26 s on 16 vCPUs (AMD EPYC).", "Together these used 3.9 vCPU-hours."]}}